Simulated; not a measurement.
{"formula": "Ca2AgScSe4", "space_group": "P2/m", "property": "effective masses", "method": {"name": "r²SCAN without spin–orbit coupling or phonons, as the bare bands' conductivity masses, averaged over each edge's carriers at 300 K", "program": "The DFT code and BoltzTraP2 26.3.1"}, "notes": ["A carrier's mass is the harmonic mean over directions.", "The distance to the next band is the least at one k-point, among the states within 0.1 eV of the edge.", "Coordinates of k are in the reciprocal axes of the conventional cell.", "The remaining notes are on the crystal's structure and ground state.", "r²SCAN puts Cu's and Ag's filled d levels too high, so such a compound's gap is typically 0.6 to 1.1 eV too narrow, and can close."], "caution": "Some of these results are doubtful; see the notes after them.", "values": {"electron_mass_mₑ": 0.62, "electron_masses_by_direction_mₑ": {"along b": 0.36, "along [101]": 0.48, "along [10−1]": 36}, "electron_density_of_states_mass_mₑ": 1.4, "effective_density_of_conduction_states_at_300_K_per_cm3": 4.3e+19, "conduction_bottom_at": "Γ", "distance_to_the_next_conduction_band_eV": 1.0, "hole_mass_mₑ": 0.6, "hole_masses_by_direction_mₑ": {"along b": 0.31, "along [101]": 0.74, "along [10−1]": 2.5}, "hole_density_of_states_mass_mₑ": 0.77, "effective_density_of_valence_states_at_300_K_per_cm3": 1.7e+19, "valence_top_at": "zone-boundary point k = (0, 0, 0.5)", "distance_to_the_next_valence_band_eV": 0.27}, "structure": {"cell": {"a": 6.965, "b": 4.08, "c": 7.133, "beta": 109.6}, "sites": [["Ag", "1a", 0, 0, 0], ["Ca", "1e", 0.5, 0.5, 0], ["Ca", "1g", 0.5, 0, 0.5], ["Sc", "1f", 0, 0.5, 0.5], ["Se", "2m", 0.2345, 0, 0.7326], ["Se", "2n", 0.2332, 0.5, 0.2587]], "relaxed_in": "r²SCAN", "starting_structure": "a calculated one from the Alexandria database"}, "ground_state": {"method": "r²SCAN", "program": "dft", "energy_above_hull_meV_per_atom": 75, "magnetic_order": "none"}, "notes_on_the_results": {"notes": ["The gap of these bands, 0.70 eV, is well under HSE06's with spin–orbit coupling, 1.29, so their edges may be other states than the real ones, or have other shapes."], "on_the_method": {"known_error": "These bands' gap is far from HSE06's, which our tests don't cover, and a light band's mass can then be off by a factor of two or more."}}, "run_times": {"this_property": ["r²SCAN single point with band energies (8 atoms, 120 k-points, bands at 78 k-points): 19 s on 4 vCPUs (AMD EPYC).", "r²SCAN single point with band energies, 4 runs (8 atoms, 120 k-points): from 9 s (bands at 259 k-points) to 14 s (bands at 320 k-points) on 16 vCPUs (AMD EPYC), summing to 44 s.", "BoltzTraP2, band interpolation and Boltzmann transport (8 atoms, 3 bands, 584 irreducible k-points): 5 s on 4 vCPUs (AMD EPYC).", "Together these used 13 vCPU-minutes."]}}